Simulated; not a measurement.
{"fragment": "CO", "formula": "CO", "covered_by": "N*, 12 in the cell, or 10.7 a nm²", "face": "Mo(110)", "about": "Part of a network of reactions for the thermal atomic layer deposition of Mo on itself. The slab was cut from the crystal at rev-vdW-DF2's lattice (a = 3.149 Å), and is 6.7 Å thick, with its lowest 50% of atoms held. In rev-vdW-DF2's tests of this slab with Cl, CO and an adatom, a finer k-mesh than the energies' moved an energy of adsorption by up to 0.03 eV (1.5%), a wider cell (where the site was the same) by 0.02 eV (0.8%), and more held layers by 0.02 eV (0.9%), where the percentages are of those energies' mean size. ", "method": "Plane-wave PAW DFT in our DFT code. rev-vdW-DF2 made the structures and vibrations, from starts that learned potentials proposed, and r²SCAN+rVV10, optB88-vdW and RPBE are single points on those structures. optB88-vdW is close kin to rev-vdW-DF2, so their agreement shows little. RPBE has no dispersion, so it binds large fragments too weakly, to the slab and to each other. A star marks what is adsorbed. Energies are electronic, with no zero-point energy unless they say so. PET-MAD ran with D3 dispersion. The slab is Mo64, with its lowest 32 atoms held, in a cell of 1.12 nm² by 25 Å, with a dipole correction. Its k-mesh is 2×2 shifted for structures and 3×3 for energies, which are extrapolated from a Gaussian smearing of 0.2 eV. Each energy had a search for lower electronic states. rev-vdW-DF2's also tested for a magnet, and the other methods have spin only where it found one. In a bond or a structure the slab's atoms are marked (s) and the layer's (l), and z is from the slab's highest atom under the layer alone. Atoms count as bonded within 1.22 times the sum of their covalent radii plus 0.1 Å, and hollows of different stacking aren't told apart. Wavenumbers are with the slab held still, so by the reduced mass the stretch of a bond to one of its atoms is too low, by up to about half where that atom is much the lighter. The layer is held still too, so the stretch of a heavy atom's bond to one of its light atoms can be several times too low. The layer's copies are spectators, and whatever the equation names is added to them. Every structure has that same count, which stay whole on the slab but are arranged anew, and its energy is taken against the layer alone, as its own search arranged it, which needn't be the lowest way. What is added can squeeze the spectators into the rest of a small cell, which can cost more than on a wide face at this coverage. Only a metal atom that is added, bare or in a complex, may bond to spectators, and not if one of its ligands is their like. Any other bond to one counts as another species, and so as another step. Whether such a layer would form, or last at a process's temperature, isn't tested here.", "the_layer_alone_in_rev-vdW-DF2": {"copies_by_their_bonds": {"N to 3 Mo": 8, "N to 5 Mo": 2, "N to 4 Mo": 2}}, "known_errors": ["Against 9 binding energies of H, O and small molecules on Ru, Rh and Ir, derived from measurements, the mean absolute error was 0.33 eV (29% of the mean size) in rev-vdW-DF2, 0.49 (43%) in r²SCAN+rVV10, 0.33 (29%) in optB88-vdW and 0.29 (25%) in RPBE. In rev-vdW-DF2, all of them were too strong. RPBE's error is mostly that of NH₃ and two alkanes, which it binds too weakly or not at all. In rev-vdW-DF2, 7 differences between them of over 0.2 eV (0.61 on average) were 25% off, and 100% had the right sign. So rev-vdW-DF2 missed our pass mark (0.2 eV and 25%, with differences under 50% off and 85% right in sign). Trends between faces are barely tested. No measured case had a halogen, a precursor or a large ligand, or was on Mo or a compound.", "That check is of clean faces. Among spectators only two values were checked, water's binding among O on Ru and CO's barrier to burning among O on Rh (with 0.44 of a layer, against the measured 0.5), and the mean absolute error was 0.18 eV (20% of the mean size) in rev-vdW-DF2, 0.33 (37%) in r²SCAN+rVV10, 0.18 (21%) in optB88-vdW and 0.27 (30%) in RPBE. These are too few for a pass.", "A lower arrangement may exist. A fragment that is no step's reactant has seldom had such a start.", "Of 161 random states and tops on covered faces, a search twice as long from another seed found one lower by over 0.1 eV for 29 (18%), by 1.12 eV at most, and only a higher one for 25. It found one for 1 of the 2 that had none.", "In 14 random cases with no spin in the narrower cells, VASP's r²SCAN+rVV10 gave the saddles' heights over their two ends within 0.008 eV of this program's on average (1.0% of their mean size), and 0.04 eV at worst."], "search": "The learned potential PET-MAD relaxed 56 starts, and then 32 changes to the lowest. Another learned potential relaxed the lowest again. DFT relaxed 3 of the proposed structures.", "reaction": "CO(g) → CO*", "its_energy_eV": {"covered": {"rev-vdW-DF2": -1.04, "r²SCAN+rVV10": -1.11, "optB88-vdW": -1.01, "RPBE": -0.49, "range": "0.62 eV, 68% of their mean size (0.10 eV without RPBE)", "signs": "agree"}, "clean": {"rev-vdW-DF2": -1.97, "r²SCAN+rVV10": -2.17, "optB88-vdW": -1.91, "RPBE": -1.45}}, "rise_from_the_clean_face_eV": {"rev-vdW-DF2": 0.94, "r²SCAN+rVV10": 1.05, "optB88-vdW": 0.9, "RPBE": 0.96, "range": "0.15 eV, 16% of their mean size (0.15 eV without RPBE)", "signs": "agree"}, "in_rev-vdW-DF2": {"bonded": "C to 1 Mo", "bonded_on_the_clean_face": "C to 2 Mo; O to 1 Mo", "bonds_to_the_slab_Å": {"C1–Mo(s)": [2.06]}, "own_bonds_Å": {"C1–O2": 1.15}, "bader_charge_e": -0.22, "bader_charges_e": {"C1": 0.85, "O2": -1.07}, "work_function_eV": {"the_layer_alone": 5.67, "with_it": 5.72}, "wavenumbers_cm-1": "83 102 309 372 442 1988", "to_the_nearest_spectators_Å": ["C1–N(l) 2.78", "C1–N(l) 2.90", "C1–N(l) 2.96"], "structure_Å": "C1 0.00 0.00 1.70; O2 -0.07 -0.20 2.83; Mo(s) 0.19 0.56 -0.28; N(l) 1.56 2.02 0.59; N(l) -0.03 -2.79 0.89; N(l) -2.66 -1.04 0.92"}, "run_times": ["a search for a fragment's layers with the learned potential PET-MAD (86 atoms): 2,232 s on 16 vCPUs (AMD EPYC).", "anneals by molecular dynamics, and relaxations with a learned potential, and not DFT (76 atoms): 91 s on one shared H100.", "relaxations with a learned potential, and not DFT, 2 runs (76 to 78 atoms): 1 to 3 s each on one shared H100.", "rev-vdW-DF2 relaxation of a slab in our DFT code, 8 runs (76 to 78 atoms): 52 to 381 s each on 16 vCPUs (AMD EPYC, Intel Xeon).", "rev-vdW-DF2 single point on a slab in our DFT code, with a search for lower electronic states, 4 runs (76 to 78 atoms): 31 to 1,130 s each on 16 vCPUs (AMD EPYC, Intel Xeon).", "a search for a fragment's poses with the learned potential PET-MAD (66 atoms): 71 s on 16 vCPUs (AMD EPYC).", "a search for a fragment's poses among spectators with the learned potential PET-MAD (78 atoms): 379 s on 16 vCPUs (AMD EPYC).", "r²SCAN+rVV10 single point on a slab in our DFT code, with a search for lower electronic states, 2 runs (76 to 78 atoms): 207 to 251 s each on 16 vCPUs (AMD EPYC, Intel Xeon).", "optB88-vdW single point on a slab in our DFT code, with a search for lower electronic states, 2 runs (76 to 78 atoms): 69 to 192 s each on 16 vCPUs (AMD EPYC, Intel Xeon).", "RPBE single point on a slab in our DFT code, with a search for lower electronic states, 2 runs (76 to 78 atoms): 50 to 62 s each on 16 vCPUs (AMD EPYC, Intel Xeon).", "rev-vdW-DF2 force constants of an adsorbate by finite differences in our DFT code (78 atoms): 266 s on 16 vCPUs (Intel Xeon)."]}